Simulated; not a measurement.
{"material": "amorphous SiO₂/largely crystalline HfO₂ with an oxide layer of 50% Al and 50% P", "family": "dipole layers between amorphous silica and largely crystalline hafnia", "design": {"dopant": "P", "codopant": "Al", "share": 50}, "added_cations_1e14_per_cm2": {"Al": 3.63, "P": 3.63}, "method": "Learned potentials made this structure. NEP89 quenched the two films, and PET-MAD relaxed them, and then, with every mass set to 25 u, melted the middle of the stack at 5000 K, held it at 3200 K for 4.5 ps, cooled it to 1400 K in 9 ps and then to 100 K, and relaxed it. r²SCAN at 500 eV (PAW, Γ point, dipole correction) then relaxed it for up to 12 steps, towards 0.12 eV/Å. Atoms tagged 0 stayed where the potentials put them, and those tagged 2 moved as one body. The undoped stacks' and crystalline oxides' values were calculated beforehand in the DFT code, with the same PAW files. A threshold shift is the vacuum step of a blank, which is the same stack with a layer of HfO₂, less this stack's. In trials with P alone, no chain of bonds joined the silica to the hafnia in 3 of 16 cells. The shift of such a cell is that of two separate faces with the oxide between them, and not of a bonded gate stack.", "check_against_measurements": "This method missed its check: for six elements, differences between mean shifts were 0.32 V off, where 0.25 was allowed and predicting no change gives 0.44. That supports a large change's direction, and not its size. The other quantities are unchecked. Measured with Al alone, in other stacks: +40 mV for each 10¹⁴/cm² (Suarez-Segovia et al., IEEE Electron Device Letters), and +0.12 V for 0.56 nm of its oxide (Zheng et al., IEEE Transactions on Electron Devices, 2022). No measured shift was compared for P.", "limits": "There is no silicon channel, gate metal or fixed charge, and the layer was put at the interface by hand. The potentials have no explicit long-range electrostatics. PET-MAD's energies favour large dipoles more than r²SCAN's do, so it probably exaggerates differences between layers. The slab's free faces can set its gap. The melt's height is fixed by an assumed volume for each oxide, which the added thickness mostly repeats.", "note": "This is one small glass. Its step scatters from glass to glass by 0.6 to 1.2 V, depending on the layer, so only the mean of many is a prediction. A state's shares are as the DFT code divides it among the atoms, and another division would give other shares.", "zero_of_the_shifts": "The blank only adds HfO₂ to HfO₂, which should shift nothing, yet its vacuum step lies 0.26 ± 0.05 V from that of the stack with no layer, for an unknown cause. So the zero of these shifts is unsure by about that much, and those from the blank were mostly more negative than the measured ones. This layer's mean shift is negative from the blank and positive from the stack with no layer, so the calculation doesn't show which way it moves a threshold.", "threshold_shift_of_all_cells_V": {"mean": -0.025, "standard_error": 0.11, "cells": 124, "mean_from_the_stack_with_no_layer": 0.246}, "r2SCAN": {"vacuum_step_hafnia_less_silica_eV": -1.51, "slab_gap_eV": 3.842, "highest_filled_state_shares": {"Si": 0.03, "O": 0.94, "Hf": 0.0, "P": 0.02, "Al": 0.01}, "lowest_empty_state_shares": {"Si": 0.0, "O": 0.39, "Hf": 0.61, "P": 0.0, "Al": 0.0}, "threshold_shift_V": 0.263, "largest_force_left_eV_per_angstrom": 0.108, "dopants": {"Al": {"effective_coordination_number": 4.03, "oxygen_bond_angstrom": 1.77, "share_of_its_oxygens_on_Si": 0.2, "share_of_its_oxygens_on_Hf": 0.6}, "P": {"effective_coordination_number": 3.91, "oxygen_bond_angstrom": 1.535, "share_of_its_oxygens_on_Si": 0.31, "share_of_its_oxygens_on_Hf": 0.44}}, "Si_O_Si_bridges": 44, "oxygens_on_one_Si": 8, "O_O_bonds": 0}, "structure_from_the_learned_potentials": {"cell_angstrom": [10.5, 10.5, 29.0], "elements": "Si O O O O O O Si O Si O O Si O Si Si O O O O O O O Si O Si Si Si O Si O O Si O Si O O O Si Si O O O O O O Si Si O O O O O O Si Si O O O O O Si Si O O O O Si O Si O Si Hf O O Hf O O Hf Hf Hf O O Hf O O Hf O O O O O O Hf Hf O O Hf O O O O O O O O Hf O O Hf O O Hf Hf O O Hf O O O O O O Hf O Hf O O O Hf O O O Hf Hf Hf Hf O O O O O Hf Hf P O O O O Al Al O O O O Al O O O O O P O P O P O Al", "tags": "111010101010111010011001010101100011111010010110000111001101001101000001211112221112221121212212111211121112221221221211222121111212212121212222111111111111111111111111", "positions_angstrom": [[5.885, 5.442, 11.128], [2.521, 0.178, 11.028], [0.449, 6.245, 12.706], [4.388, 4.452, 5.914], [1.805, 8.323, 11.586], [7.135, 4.186, 5.847], [1.93, 2.66, 11.584], [8.097, 5.47, 6.223], [6.684, 3.277, 13.396], [2.338, 1.19, 5.659], [6.373, 0.834, 9.635], [5.652, 2.505, 7.292], [4.68, 7.541, 9.342], [7.527, 7.041, 9.115], [9.652, 5.539, 12.033], [0.326, 8.301, 8.284], [5.574, 6.944, 10.602], [5.387, 7.601, 7.892], [7.51, 8.94, 6.825], [9.009, 2.668, 17.073], [3.016, 6.099, 11.971], [2.685, 3.723, 7.627], [7.8, 0.941, 7.416], [0.982, 3.506, 10.567], [9.202, 10.196, 5.27], [6.835, 10.491, 10.99], [0.176, 9.542, 5.601], [1.845, 7.039, 12.528], [9.549, 5.746, 5.522], [3.18, 1.672, 11.085], [8.82, 6.759, 11.355], [5.148, 8.707, 5.63], [6.307, 1.23, 8.063], [0.181, 9.492, 7.216], [2.501, 9.208, 10.388], [4.57, 4.562, 10.797], [9.776, 8.199, 9.44], [3.476, 6.456, 9.266], [7.308, 5.456, 8.857], [5.132, 10.328, 5.886], [6.297, 5.611, 12.705], [1.743, 5.409, 5.686], [5.978, 4.854, 8.128], [1.85, 4.778, 10.081], [0.517, 6.892, 7.493], [3.394, 2.006, 9.467], [3.223, 5.44, 10.497], [0.481, 6.482, 5.919], [0.49, 7.967, 5.134], [2.345, 2.781, 5.201], [3.814, 0.568, 5.341], [4.042, 8.899, 9.924], [1.659, 8.835, 9.069], [10.134, 4.226, 11.181], [2.765, 4.144, 6.056], [6.256, 7.944, 6.561], [7.172, 4.795, 10.347], [7.364, 1.134, 11.956], [8.501, 5.274, 7.798], [4.595, 1.868, 11.77], [6.557, 0.323, 5.224], [7.849, 10.387, 6.154], [5.796, 9.642, 13.63], [7.809, 9.256, 10.572], [1.267, 0.123, 5.029], [0.849, 2.612, 9.207], [5.297, 0.058, 7.512], [2.272, 2.344, 8.372], [1.971, 1.234, 7.242], [5.749, 4.013, 6.738], [7.004, 6.656, 5.943], [8.426, 7.838, 10.182], [9.964, 2.273, 23.536], [1.287, 2.775, 17.852], [3.862, 2.251, 18.525], [2.752, 5.802, 19.888], [7.93, 5.738, 18.499], [3.566, 4.022, 23.962], [2.124, 7.52, 22.441], [4.715, 5.77, 23.528], [5.372, 5.058, 16.347], [2.037, 0.535, 20.199], [5.313, 6.544, 17.662], [9.963, 5.772, 23.544], [5.964, 5.771, 21.944], [6.006, 0.52, 23.91], [0.685, 2.389, 19.86], [1.9, 3.989, 20.33], [8.815, 7.523, 23.971], [9.652, 3.51, 19.746], [8.818, 0.529, 23.97], [6.992, 4.001, 20.341], [8.816, 4.021, 23.966], [4.713, 9.268, 23.534], [0.546, 9.136, 19.784], [0.714, 9.266, 21.959], [4.914, 0.478, 19.969], [8.14, 3.727, 18.549], [6.069, 3.988, 17.966], [0.758, 4.024, 23.909], [9.706, 7.749, 20.076], [4.402, 9.158, 18.243], [9.769, 8.974, 17.916], [3.242, 9.269, 22.147], [9.993, 0.596, 19.538], [10.321, 0.574, 16.757], [3.276, 0.291, 18.601], [8.494, 2.274, 22.147], [0.758, 0.522, 23.909], [7.38, 7.522, 22.437], [4.476, 7.198, 19.917], [3.566, 7.52, 23.961], [9.965, 9.272, 23.546], [5.97, 5.719, 19.609], [8.493, 9.274, 22.16], [3.238, 5.771, 22.145], [8.564, 0.484, 18.042], [0.721, 2.271, 21.953], [2.618, 6.27, 18.041], [1.758, 9.448, 18.076], [0.712, 5.775, 21.957], [3.245, 2.269, 22.152], [6.007, 4.027, 23.909], [5.469, 2.575, 19.752], [3.567, 0.518, 23.965], [5.602, 9.026, 19.89], [2.946, 1.154, 16.474], [4.434, 4.467, 19.966], [1.921, 7.633, 20.36], [7.381, 0.524, 22.442], [6.991, 7.462, 20.267], [8.492, 5.774, 22.156], [6.006, 7.517, 23.905], [8.353, 7.699, 18.673], [7.378, 4.024, 22.437], [0.606, 9.353, 16.345], [4.713, 2.271, 23.541], [7.675, 7.802, 16.595], [5.967, 2.277, 21.958], [7.221, 1.806, 18.924], [0.757, 7.523, 23.919], [5.967, 9.267, 21.952], [2.128, 4.02, 22.436], [2.13, 0.52, 22.438], [7.17, 4.677, 13.61], [5.8, 9.624, 12.003], [3.159, 8.174, 16.169], [1.19, 2.335, 15.197], [3.771, 4.015, 16.228], [2.947, 2.858, 17.148], [5.966, 1.765, 12.841], [4.431, 8.777, 14.052], [1.577, 10.323, 14.878], [8.656, 4.914, 13.215], [7.754, 10.285, 16.27], [0.13, 2.272, 16.583], [4.497, 6.438, 14.959], [2.313, 7.444, 14.051], [3.213, 1.525, 13.92], [9.479, 8.786, 15.18], [5.78, 0.627, 14.165], [7.991, 8.918, 15.611], [7.322, 9.548, 18.944], [2.273, 1.201, 14.977], [7.068, 8.801, 14.341], [3.66, 7.676, 14.809], [6.989, 5.057, 15.064], [3.804, 7.534, 17.772]]}, "structure_after_r2SCAN": {"cell_angstrom": [10.5, 10.5, 29.0], "elements": "Si O O O O O O Si O Si O O Si O Si Si O O O O O O O Si O Si Si Si O Si O O Si O Si O O O Si Si O O O O O O Si Si O O O O O O Si Si O O O O O Si Si O O O O Si O Si O Si Hf O O Hf O O Hf Hf Hf O O Hf O O Hf O O O O O O Hf Hf O O Hf O O O O O O O O Hf O O Hf O O Hf Hf O O Hf O O O O O O Hf O Hf O O O Hf O O O Hf Hf Hf Hf O O O O O Hf Hf P O O O O Al Al O O O O Al O O O O O P O P O P O Al", "tags": "111010101010111010011001010101100011111010010110000111001101001101000001211112221112221121212212111211121112221221221211222121111212212121212222111111111111111111111111", "positions_angstrom": [[5.855, 5.446, 11.108], [2.519, 0.179, 11.03], [0.415, 6.243, 12.709], [4.388, 4.452, 5.914], [1.731, 8.332, 11.536], [7.135, 4.186, 5.847], [1.89, 2.652, 11.566], [8.097, 5.47, 6.223], [6.691, 3.331, 13.42], [2.338, 1.19, 5.659], [6.377, 0.848, 9.632], [5.652, 2.505, 7.292], [4.648, 7.534, 9.325], [7.532, 7.052, 9.115], [9.609, 5.538, 12.056], [0.326, 8.301, 8.284], [5.558, 6.94, 10.57], [5.387, 7.601, 7.892], [7.51, 8.94, 6.825], [8.698, 3.05, 17.081], [2.989, 6.155, 11.986], [2.685, 3.723, 7.627], [7.8, 0.941, 7.416], [0.941, 3.513, 10.57], [9.202, 10.196, 5.27], [6.842, 10.519, 10.984], [0.176, 9.542, 5.601], [1.786, 7.075, 12.513], [9.549, 5.746, 5.522], [3.152, 1.684, 11.078], [8.795, 6.756, 11.357], [5.148, 8.707, 5.63], [6.307, 1.23, 8.063], [0.181, 9.492, 7.216], [2.482, 9.216, 10.373], [4.528, 4.574, 10.813], [9.787, 8.194, 9.453], [3.449, 6.444, 9.264], [7.303, 5.468, 8.854], [5.132, 10.328, 5.886], [6.248, 5.642, 12.685], [1.743, 5.409, 5.686], [5.978, 4.854, 8.128], [1.798, 4.809, 10.132], [0.517, 6.892, 7.493], [3.389, 2.003, 9.465], [3.186, 5.461, 10.522], [0.481, 6.482, 5.919], [0.49, 7.967, 5.134], [2.345, 2.781, 5.201], [3.814, 0.568, 5.341], [4.021, 8.886, 9.926], [1.668, 8.848, 9.037], [10.084, 4.208, 11.22], [2.765, 4.144, 6.056], [6.256, 7.944, 6.561], [7.153, 4.802, 10.344], [7.35, 1.178, 11.948], [8.501, 5.274, 7.798], [4.548, 1.911, 11.784], [6.557, 0.323, 5.224], [7.849, 10.387, 6.154], [5.644, 9.768, 13.571], [7.817, 9.27, 10.594], [1.267, 0.123, 5.029], [0.843, 2.638, 9.194], [5.297, 0.058, 7.512], [2.272, 2.344, 8.372], [1.971, 1.234, 7.242], [5.749, 4.013, 6.738], [7.004, 6.656, 5.943], [8.427, 7.848, 10.189], [9.568, 2.748, 23.53], [0.94, 3.201, 17.821], [3.489, 2.706, 18.573], [2.406, 6.264, 19.868], [7.611, 6.14, 18.552], [3.17, 4.497, 23.957], [1.728, 7.996, 22.435], [4.319, 6.245, 23.523], [5.14, 5.387, 16.33], [1.672, 0.981, 20.186], [5.01, 6.889, 17.632], [9.566, 6.247, 23.539], [5.568, 6.246, 21.938], [5.61, 0.995, 23.904], [0.346, 2.844, 19.841], [1.527, 4.46, 20.313], [8.418, 7.998, 23.965], [9.312, 3.951, 19.775], [8.422, 1.004, 23.965], [6.642, 4.433, 20.344], [8.419, 4.496, 23.96], [4.317, 9.743, 23.529], [0.209, 9.592, 19.768], [0.318, 9.741, 21.953], [4.586, 0.92, 19.95], [7.822, 4.128, 18.561], [5.758, 4.355, 17.986], [0.361, 4.499, 23.903], [9.37, 8.21, 20.129], [4.077, 9.59, 18.221], [9.469, 9.385, 17.939], [2.846, 9.744, 22.141], [9.643, 1.043, 19.481], [9.978, 0.963, 16.69], [2.948, 0.723, 18.595], [8.097, 2.748, 22.141], [0.362, 0.997, 23.903], [6.983, 7.998, 22.432], [4.133, 7.639, 19.839], [3.17, 7.995, 23.956], [9.569, 9.747, 23.54], [5.636, 6.147, 19.6], [8.096, 9.75, 22.154], [2.842, 6.246, 22.14], [8.228, 0.897, 17.989], [0.325, 2.746, 21.948], [2.271, 6.736, 18.026], [1.456, 9.872, 18.048], [0.316, 6.25, 21.951], [2.849, 2.744, 22.146], [5.611, 4.502, 23.904], [5.13, 3.013, 19.738], [3.171, 0.994, 23.96], [5.273, 9.479, 19.861], [2.669, 1.574, 16.536], [4.085, 4.921, 19.95], [1.578, 8.102, 20.352], [6.984, 0.998, 22.437], [6.634, 7.906, 20.269], [8.095, 6.249, 22.15], [5.61, 7.992, 23.899], [8.045, 8.108, 18.721], [6.981, 4.499, 22.431], [0.292, 9.745, 16.349], [4.317, 2.746, 23.536], [7.447, 8.062, 16.637], [5.571, 2.752, 21.953], [6.907, 2.217, 18.934], [0.36, 7.998, 23.913], [5.571, 9.742, 21.946], [1.732, 4.495, 22.431], [1.733, 0.994, 22.432], [7.099, 4.753, 13.642], [5.761, 9.689, 11.955], [3.055, 8.483, 16.094], [0.938, 2.692, 15.191], [3.502, 4.419, 16.254], [2.618, 3.297, 17.167], [5.954, 1.855, 12.8], [4.214, 8.992, 13.902], [1.362, 10.684, 14.933], [8.6, 4.995, 13.278], [7.474, 10.538, 16.236], [-0.186, 2.656, 16.543], [4.402, 6.722, 14.896], [2.175, 7.576, 14.03], [3.047, 1.878, 14.014], [9.236, 9.05, 15.2], [5.651, 0.748, 14.109], [7.746, 9.156, 15.626], [6.994, 9.961, 18.917], [2.045, 1.57, 15.017], [6.852, 8.924, 14.357], [3.507, 7.923, 14.755], [6.822, 5.164, 15.074], [3.542, 7.928, 17.766]]}, "run_times": ["melt and quench of 2 cells with the learned potential PET-MAD, 64 runs (168 atoms): 2,604 to 7,128 s each on 4 vCPUs (AMD EPYC, Intel Xeon).", "r²SCAN relaxation, 127 runs (168 atoms): 114 to 1,436 s each on 16 vCPUs (AMD EPYC, Intel Xeon).", "HSE06 single point, 4 runs (168 atoms): 409 to 771 s each on 16 vCPUs (AMD EPYC, Intel Xeon)."]}